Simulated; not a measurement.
{"formula": "Na2TeBr6", "space_group": "R-3", "property": "effective masses", "method": {"name": "r²SCAN+rVV10 without spin–orbit coupling or phonons, as the bare bands' conductivity masses, averaged over each edge's carriers at 300 K", "program": "The DFT code and BoltzTraP2 26.3.1", "known_error": "We have no test on bands as narrow as its holes', whose masses depend strongly on the functional, and whose real carriers often hop as small polarons, while in our tests the electrons' masses of 12 semiconductors were 8% off HSE06's."}, "notes": ["A carrier's mass is the harmonic mean over directions.", "The distance to the next band is the least at one k-point, among the states within 0.1 eV of the edge.", "Spin–orbit coupling on its heavy atoms can change the masses markedly.", "Coordinates of k are in the reciprocal axes of the conventional cell.", "The remaining notes are on the crystal's structure and ground state.", "The gap of a halide in r²SCAN+rVV10 is typically 25 to 35% too narrow, by our tests.", "With spin–orbit coupling a gap in r²SCAN+rVV10 is usually too narrow, so it needn't be nearer the real one than the gap without."], "caution": "Some of these results are doubtful; see the notes after them.", "structure": {"cell": {"a": 7.161, "c": 18.58}, "sites": [["Na", "6c", 0, 0, 0.3254], ["Te", "3a", 0, 0, 0], ["Br", "18f", 0.0164, 0.3187, 0.0851]], "relaxed_in": "r²SCAN+rVV10", "starting_structure": "a calculated one, made by putting other elements into a structure from the Materials Project or the Crystallography Open Database and relaxing it with the learned potential PET-OMat"}, "values": {"electron_mass_mₑ": 2.0, "electron_masses_by_direction_mₑ": {"in the ab plane": 3.1, "along c": 1.1}, "electron_density_of_states_mass_mₑ": 4.8, "effective_density_of_conduction_states_at_300_K_per_cm3": 2.7e+20, "conduction_bottom_at": "zone-boundary point k = (0.5, 0, 0.5)", "distance_to_the_next_conduction_band_eV": 0.06, "hole_mass_mₑ": 7.2, "hole_masses_by_direction_mₑ": {"in the ab plane": 8.2, "along c": 5.8}, "hole_density_of_states_mass_mₑ": 12, "effective_density_of_valence_states_at_300_K_per_cm3": 1e+21, "valence_top_at": "near k = (0, 0, 1)", "distance_to_the_next_valence_band_eV": 0.43}, "ground_state": {"method": "r²SCAN+rVV10", "program": "dft", "energy_above_hull_meV_per_atom": 0, "magnetic_order": "none"}, "notes_on_the_results": {"notes": ["HSE06 puts the valence top at zone-boundary point k = (0, 0, 1.5), so the holes' masses may differ from these.", "With spin–orbit coupling the conduction bottom is at Γ, so the electrons' masses may differ from these."]}, "run_times": {"this_property": ["r²SCAN+rVV10 single point with band energies, 2 runs (9 atoms, 50 k-points): 6 s (bands at 1 k-point) and 11 s (bands at 40 k-points) on 4 vCPUs (Intel Xeon).", "r²SCAN+rVV10 single point with band energies, 4 runs (9 atoms, 50 k-points): from 6 s (bands at 290 k-points) to 21 s (bands at 320 k-points) on 16 vCPUs, summing to 57 s.", "BoltzTraP2, band interpolation and Boltzmann transport (9 atoms, 5 bands, 556 irreducible k-points): 7 s on 4 vCPUs (AMD EPYC).", "Together these used 17 vCPU-minutes."]}}